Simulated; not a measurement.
{"series": "Exchange of hydroxide, oxide or water for C₂H₂O₄, to give M(VI) with 3 × oxalate, at a net charge of 0", "what_changes": "the element M", "about": "These values are gathered from the members' own records, and the series may have further members that aren't given here. A pair of members is compared in the methods that have both. The methods disagree on it if two put it in opposite orders, each by more than any stated margin, and it's otherwise too close to tell if one is within that margin. Signs are counted likewise. A percentage is null where the mean size is within the margin. Agreement between methods doesn't show that they're right.", "quantities": [{"quantity": "log₁₀ K of exchange, with 12 outer waters", "methods_and_checks": ["Single points in def2-TZVPD and SMD water, with any CCSD(T) in a local approximation (DLPNO) and near its basis limit, on B3LYP-D4's structures and vibrations of the lowest forms that a learned potential proposed, at 25 °C. Any CCSD(T) has ωB97M-V's outer waters. All methods share their arrangements, which scatter by about 6 kJ/mol a solute, so small differences between members may be chance. We found too few measured constants of this sort to check it. As a rough guide, this is the check of our binding constants. Against 553 binding constants that were measured, or follow from measured constants, ωB97M-V's values with 12 outer waters were 2.5 powers of ten off on average (50% of their mean size), with a mean error of +1.8."], "members": [{"member": "Mo", "note": "[MoO₂(C₂HO₄)₂(H₂O)] + C₂H₂O₄ ⇌ [MoO₂(C₂HO₄)₂(C₂H₂O₄)] + H₂O.", "ωB97M-V": -6.5, "PBE0-D3(BJ)": -6.7, "r²SCAN-D4": -7.2}, {"member": "W", "note": "[WO₂(C₂HO₄)(C₂H₂O₄)(OH)(H₂O)] + C₂H₂O₄ ⇌ [WO₂(C₂HO₄)₂(C₂H₂O₄)(H₂O)] + H₂O. Its record lists a doubt.", "ωB97M-V": -1.9, "PBE0-D3(BJ)": -1.6, "r²SCAN-D4": -3.3}], "agreement": {"margin": 0.5, "all methods": {"on_each_member's_sign": {"agree": 2, "disagree": 0}, "on_each_pair's_order": {"agree": 1, "disagree": 0}}, "PBE0-D3(BJ) against ωB97M-V": {"on_each_member's_sign": {"agree": 2, "disagree": 0}, "on_each_pair's_order": {"agree": 1, "disagree": 0}, "mean_difference": 0.05, "mean_absolute_difference_as_percent_of_the_mean_size": 6.0, "mean_absolute_difference_in_changes_between_members_as_percent_of_their_mean_size": 10.9}, "r²SCAN-D4 against ωB97M-V": {"on_each_member's_sign": {"agree": 2, "disagree": 0}, "on_each_pair's_order": {"agree": 1, "disagree": 0}, "mean_difference": -1.05, "mean_absolute_difference_as_percent_of_the_mean_size": 25.0, "mean_absolute_difference_in_changes_between_members_as_percent_of_their_mean_size": 15.2}}}, {"quantity": "log₁₀ K of exchange, with no outer waters", "methods_and_checks": ["Single points in def2-TZVPD and SMD water, with any CCSD(T) in a local approximation (DLPNO) and near its basis limit, on B3LYP-D4's structures and vibrations of the lowest forms that a learned potential proposed, at 25 °C. Each species' form was chosen by ωB97M-V, allowing for outer waters, and so needn't be its lowest without them, or in another method. We found too few measured constants of this sort to check it. As a rough guide, this is the check of our binding constants. Against 553 binding constants that were measured, or follow from measured constants, ωB97M-V's values with no outer waters were 9.3 powers of ten off on average (185% of their mean size), with a mean error of +9.3."], "members": [{"member": "Mo", "note": "[MoO₂(C₂HO₄)₂(H₂O)] + C₂H₂O₄ ⇌ [MoO₂(C₂HO₄)₂(C₂H₂O₄)] + H₂O.", "ωB97M-V": -3.6, "PBE0-D3(BJ)": -3.9, "r²SCAN-D4": -4.0, "LC-ωPBE-D3(BJ)": -3.8}, {"member": "W", "note": "[WO₂(C₂HO₄)(C₂H₂O₄)(OH)(H₂O)] + C₂H₂O₄ ⇌ [WO₂(C₂HO₄)₂(C₂H₂O₄)(H₂O)] + H₂O. Its record lists a doubt.", "ωB97M-V": -3.7, "PBE0-D3(BJ)": -3.9, "r²SCAN-D4": -4.7, "LC-ωPBE-D3(BJ)": -3.6}], "agreement": {"margin": 0.5, "all methods": {"on_each_member's_sign": {"agree": 2, "disagree": 0}, "on_each_pair's_order": {"agree": 0, "disagree": 0, "too_close_to_tell": 1}}, "PBE0-D3(BJ) against ωB97M-V": {"on_each_member's_sign": {"agree": 2, "disagree": 0}, "on_each_pair's_order": {"agree": 0, "disagree": 0, "too_close_to_tell": 1}, "mean_difference": -0.25, "mean_absolute_difference_as_percent_of_the_mean_size": 6.8, "mean_absolute_difference_in_changes_between_members_as_percent_of_their_mean_size": null}, "r²SCAN-D4 against ωB97M-V": {"on_each_member's_sign": {"agree": 2, "disagree": 0}, "on_each_pair's_order": {"agree": 0, "disagree": 0, "too_close_to_tell": 1}, "mean_difference": -0.7, "mean_absolute_difference_as_percent_of_the_mean_size": 19.2, "mean_absolute_difference_in_changes_between_members_as_percent_of_their_mean_size": null}, "LC-ωPBE-D3(BJ) against ωB97M-V": {"on_each_member's_sign": {"agree": 2, "disagree": 0}, "on_each_pair's_order": {"agree": 0, "disagree": 0, "too_close_to_tell": 1}, "mean_difference": -0.05, "mean_absolute_difference_as_percent_of_the_mean_size": 4.1, "mean_absolute_difference_in_changes_between_members_as_percent_of_their_mean_size": null}}}, {"quantity": "the product's shortest bond from the centre to that ligand, in Å", "methods_and_checks": ["B3LYP-D4 in C-PCM water, with no outer waters. Each species' form was chosen by ωB97M-V, allowing for outer waters, and so needn't be its lowest without them, or in another method."], "members": [{"member": "Mo", "note": "In [MoO₂(C₂HO₄)₂(C₂H₂O₄)].", "B3LYP-D4": 1.962}, {"member": "W", "note": "In [WO₂(C₂HO₄)₂(C₂H₂O₄)(H₂O)].", "B3LYP-D4": 1.985}]}]}